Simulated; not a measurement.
{"formula": "NbON", "space_group": "P2_1/c", "property": "Seebeck coefficient against doping and temperature", "of": {"carriers": "holes"}, "method": {"name": "Boltzmann equation at a constant relaxation time, on r²SCAN's bands with spin–orbit coupling", "program": "The DFT code and BoltzTraP2 26.3.1"}, "notes": ["BoltzTraP2 interpolated the bands from 349 k-points that symmetry leaves distinct, and misses further points near the edges by about 1 meV.", "Each mass is that of one parabolic band with as many holes and the same conductivity or Seebeck coefficient.", "The values without an axis are for grains of all orientations side by side. In so low a symmetry the axes are the conductivity's principal ones, which are found anew at each doping and temperature.", "While one sign of carrier conducts, the coefficient depends on how the relaxation time changes with energy, and not on its length. The second set of values has scattering in proportion to the density of states, which in doped crystals missed measurements by more, nearly always falling short, and sometimes had the wrong sign.", "Doping only moves the Fermi level in the static crystal's bands, which is crude at 10²¹ per cm³. Phonon drag and polarons are left out, and whether the crystal can be so doped or so heated isn't calculated.", "The remaining notes are on the crystal's structure and ground state.", "The gap in r²SCAN is typically 20 to 30% too narrow, by our tests."], "caution": "Some of these results are doubtful; see the notes after them.", "structure": {"cell": {"a": 4.982, "b": 5.04, "c": 5.197, "beta": 99.72}, "sites": [["Nb", "4e", 0.2074, 0.0483, 0.2804], ["O", "4e", 0.4394, 0.1782, 0.6503], ["N", "4e", 0.0547, 0.7451, 0.5253]], "relaxed_in": "r²SCAN", "starting_structure": "a measured one from the Crystallography Open Database"}, "values": {"net_doping_per_cm3": [1e+18, 1e+19, 1e+20, 1e+21], "seebeck_coefficient_microvolt_per_K": {"300 K": [632, 434, 241, 95], "600 K": [744, 546, 350, 177], "900 K": [809, 611, 414, 227]}, "seebeck_coefficient_with_scattering_by_density_of_states_microvolt_per_K": {"300 K": [579, 382, 191, 23], "600 K": [666, 468, 271, 92], "900 K": [728, 529, 332, 147]}, "seebeck_coefficient_by_axis_microvolt_per_K": {"best conducting": {"300 K": [621, 423, 229, 71], "600 K": [716, 518, 322, 155], "900 K": [790, 592, 396, 215]}, "second": {"300 K": [638, 440, 246, 89], "600 K": [737, 538, 342, 155], "900 K": [781, 583, 385, 188]}, "third": {"300 K": [684, 487, 301, 184], "600 K": [841, 643, 446, 254], "900 K": [881, 682, 484, 285]}}, "conductivity_over_relaxation_time_1e18_per_ohm_m_s": {"300 K": [0.019, 0.19, 1.9, 15], "600 K": [0.015, 0.15, 1.5, 13], "900 K": [0.012, 0.12, 1.2, 11]}, "conductivity_over_relaxation_time_by_axis_1e18_per_ohm_m_s": {"best conducting": {"300 K": [0.033, 0.33, 3.2, 22], "600 K": [0.022, 0.22, 2.1, 17], "900 K": [0.016, 0.16, 1.6, 14]}, "second": {"300 K": [0.02, 0.2, 1.9, 16], "600 K": [0.016, 0.15, 1.5, 13], "900 K": [0.012, 0.12, 1.1, 10]}, "third": {"300 K": [0.0047, 0.047, 0.47, 6.8], "600 K": [0.0073, 0.073, 0.75, 8.8], "900 K": [0.0089, 0.089, 0.9, 9.5]}}, "fermi_level_below_the_valence_band_top_eV": {"300 K": [-0.13, -0.07, 0.0, 0.1], "600 K": [-0.32, -0.2, -0.08, 0.06], "900 K": [-0.54, -0.36, -0.18, 0.01]}, "conductivity_mass_in_electron_masses": {"300 K": [1.5, 1.5, 1.5, 1.9], "600 K": [1.9, 1.9, 1.9, 2.2], "900 K": [2.3, 2.3, 2.3, 2.5]}, "seebeck_mass_in_electron_masses": {"300 K": [2.9, 2.9, 2.9, 3.4], "600 K": [3.5, 3.5, 3.5, 3.9], "900 K": [3.9, 3.9, 3.9, 4.0]}, "highest_power_factor_over_relaxation_time_1e10_W_per_m_K2_s": {"300 K": 13, "600 K": 41, "900 K": 58}, "doping_at_that_power_factor_per_cm3": {"300 K": 1e+21, "600 K": 1e+21, "900 K": 1e+21}, "seebeck_coefficient_at_that_power_factor_microvolt_per_K": {"300 K": 95, "600 K": 177, "900 K": 227}, "with_a_coefficient_of_at_least_100_microvolt_per_K": {"highest_power_factor_over_relaxation_time_1e10_W_per_m_K2_s": {"300 K": 13}, "doping_at_that_power_factor_per_cm3": {"300 K": 4e+20}, "seebeck_coefficient_at_that_power_factor_microvolt_per_K": {"300 K": 146}}, "gap_of_these_bands_eV": 1.99}, "ground_state": {"method": "r²SCAN", "program": "dft", "energy_above_hull_meV_per_atom": 0, "magnetic_order": "none"}, "notes_on_the_results": {"notes": ["The bands have a gap of 1.99 eV, against a gap of 1.99 eV without spin–orbit coupling.", "Within 0.3 eV of their top, the valence bands have maxima at a point near k = (0, 0.32, 0) (2 valleys), at a point near k = (0.26, 0, 0.25) (2 valleys, 0.12 eV lower) and at the zone-boundary point k = (0, 0, 0.5) (one valley, 0.15 eV lower). Here k is in the reciprocal axes of the conventional cell. Valleys with a barrier of under 15 meV between them count as one.", "The highest power factor is sought among the dopings of 10¹⁷ to 10²¹ per cm³ that give the coefficient the carriers' own sign, and leave the Fermi level within 0.5 eV of the gap. At 300, 600 and 900 K it is still rising at one of those limits. At 300 K its coefficient is under 100 μV/K in size, so the carriers' own conduction of heat would leave a poor thermoelectric."], "on_the_method": {"known_error": "In our only tests with gaps over 1 eV in r²SCAN, on three oxides and TiCoSb, whose gaps reach 2.2 eV, it fell short of all 14 measured coefficients, typically by a third."}}, "run_times": {"this_property": ["r²SCAN+SOC single point with band energies, 3 runs (12 atoms, 80 k-points): from 11 s (bands at 39 k-points) to 34 s (bands at 259 k-points) on 16 vCPUs (AMD EPYC), summing to 62 s.", "BoltzTraP2, band interpolation and Boltzmann transport (12 atoms, 10 bands, 349 irreducible k-points): 6 s on 4 vCPUs (AMD EPYC).", "BoltzTraP2, band interpolation and search for valleys (12 atoms, 10 bands, 349 irreducible k-points): 4 s on 4 vCPUs (AMD EPYC).", "Together these used 17 vCPU-minutes."]}}